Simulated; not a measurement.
{"material": "amorphous SiO₂/largely crystalline HfO₂ with an oxide layer of 50% Ag and 50% Lu, at 10.9×10¹⁴ cations/cm²", "family": "thinner and thicker dipole layers between amorphous silica and largely crystalline hafnia", "design": {"dopant": "Lu", "codopant": "Ag", "share": 50, "cations": 12}, "added_cations_1e14_per_cm2": {"Ag": 5.44, "Lu": 5.44}, "method": "Learned potentials made this structure. NEP89 quenched the two films, and PET-MAD relaxed them, and then, with every mass set to 25 u, melted the middle of the stack at 5000 K, held it at 3200 K for 4.5 ps, cooled it to 1400 K in 9 ps and then to 100 K, and relaxed it. r²SCAN at 500 eV (PAW, Γ point, dipole correction) then relaxed it for up to 12 steps, towards 0.12 eV/Å. Atoms tagged 0 stayed where the potentials put them, and those tagged 2 moved as one body. The undoped stacks' and crystalline oxides' values were calculated beforehand in the DFT code, with the same PAW files. A threshold shift is the vacuum step of a blank, which is the same stack with a layer of HfO₂, less this stack's. The blank's layer has as many cations as this one. What HSE06 adds to the blank is taken from a blank with eight. No cell was tested for whether bonds still join the silica to the hafnia.", "check_against_measurements": "At this dose the method failed its check. With La, Al and Y, mean shifts from the blank were 0.37 V off, where predicting no shift gives 0.29, though the three came out in the measured order. From the stack with no layer, which wasn't the check's zero, they were 0.20 V off. The measured values were interpolated or scaled from other doses, and the other elements and quantities are unchecked at this one. No measured shift was compared for Ag. No measured shift was compared for Lu.", "limits": "There is no silicon channel, gate metal or fixed charge, and the layer was put at the interface by hand. The potentials have no explicit long-range electrostatics. PET-MAD's energies favour large dipoles more than r²SCAN's do, so it probably exaggerates differences between layers. The slab's free faces can set its gap. The melt's height is fixed by an assumed volume for each oxide, which the added thickness mostly repeats.", "note": "This is one small glass. Its step scatters from glass to glass by 0.6 to 1.2 V, depending on the layer, so only the mean of many is a prediction. A state's shares are as the DFT code divides it among the atoms, and another division would give other shares.", "zero_of_the_shifts": "The blank only adds HfO₂ to HfO₂, which should shift nothing, yet its vacuum step lies 0.41 ± 0.05 V from that of the stack with no layer, for an unknown cause. So the zero of these shifts is unsure by about that much, and those from the blank were mostly more negative than the measured ones.", "threshold_shift_of_all_cells_V": {"mean": -1.001, "standard_error": 0.092, "cells": 122, "mean_from_the_stack_with_no_layer": -0.573}, "r2SCAN": {"vacuum_step_hafnia_less_silica_eV": -0.104, "slab_gap_eV": 2.965, "highest_filled_state_shares": {"O": 0.48, "Si": 0.0, "Hf": 0.03, "Lu": 0.01, "Ag": 0.48}, "lowest_empty_state_shares": {"O": 0.5, "Si": 0.06, "Hf": 0.02, "Lu": 0.05, "Ag": 0.37}, "threshold_shift_V": 0.01, "largest_force_left_eV_per_angstrom": 0.097, "dopants": {"Ag": {"effective_coordination_number": 2.96, "oxygen_bond_angstrom": 2.243, "share_of_its_oxygens_on_Si": 0.71, "share_of_its_oxygens_on_Hf": 0.24}, "Lu": {"effective_coordination_number": 4.58, "oxygen_bond_angstrom": 2.155, "share_of_its_oxygens_on_Si": 0.42, "share_of_its_oxygens_on_Hf": 0.67}}, "Si_O_Si_bridges": 41, "oxygens_on_one_Si": 14, "O_O_bonds": 0}, "HSE06_on_that_structure": {"vacuum_step_hafnia_less_silica_eV": -0.165, "slab_gap_eV": 4.143}, "structure_from_the_learned_potentials": {"cell_angstrom": [10.5, 10.5, 30.0], "elements": "O O O O Si O O Si O O O Si O O Si O O Si O O O O O O O O O O Si O Si O Si O O Si O Si O O O O Si O Si O O Si O O Si Si Si O O Si O O O O O Si Si O Si Si O Si Si Si O O O O O O O O O O O Hf Hf O Hf Hf O O O O O O O O O O O O O Hf O Hf O Hf O O O Hf O O O O Hf O O O O O Hf O Hf O Hf Hf Hf Hf Hf Hf Hf Hf O O O Hf Hf O O Hf O O O Hf O Hf O Lu O Ag Lu O O Ag Ag Lu O O O Ag Lu Lu O O O Ag Ag Lu O O", "tags": "101111010100111100110011010010011000100010010101010101110000000101001001112111112221212111222121222222121211122211112212112111112122122222221112111111111111111111111111", "positions_angstrom": [[1.206, 1.89, 9.962], [8.316, 8.392, 5.454], [5.964, 3.437, 11.101], [0.022, 0.329, 11.748], [0.989, 1.615, 11.548], [1.53, 8.645, 18.461], [6.318, 6.711, 5.275], [4.536, 3.659, 10.313], [1.421, 1.264, 5.529], [6.393, 0.97, 10.294], [6.534, 1.057, 5.954], [5.37, 5.598, 5.967], [3.934, 0.021, 10.448], [4.494, 4.984, 9.408], [8.792, 7.577, 10.836], [0.327, 2.97, 12.193], [9.181, 1.003, 5.595], [1.27, 0.757, 8.826], [7.804, 7.172, 11.987], [8.292, 2.314, 11.694], [0.269, 9.429, 5.73], [5.67, 9.144, 5.762], [2.66, 8.056, 16.293], [3.23, 7.329, 9.217], [2.613, 5.385, 7.57], [8.978, 4.783, 12.681], [7.86, 4.992, 8.131], [8.038, 2.604, 7.312], [3.041, 4.631, 16.167], [3.978, 0.631, 5.73], [2.709, 4.539, 6.186], [9.244, 6.385, 9.825], [3.314, 10.377, 11.949], [3.137, 3.019, 6.483], [5.168, 0.045, 8.027], [8.206, 8.943, 8.354], [1.031, 9.815, 9.585], [0.126, 0.5, 6.112], [1.202, 4.577, 5.593], [2.591, 0.856, 7.899], [3.238, 3.959, 14.683], [9.595, 8.329, 7.775], [6.825, 8.054, 6.036], [4.338, 9.964, 13.065], [2.78, 1.459, 6.398], [4.41, 2.346, 9.326], [8.992, 4.563, 5.792], [1.533, 9.11, 16.916], [10.44, 6.802, 5.801], [6.193, 1.464, 12.952], [10.389, 5.257, 6.274], [0.671, 9.456, 11.151], [3.793, 6.082, 8.41], [10.228, 8.189, 11.4], [9.507, 3.857, 10.109], [6.694, 2.023, 11.543], [3.939, 5.173, 5.298], [8.042, 10.459, 7.788], [7.034, 8.044, 7.665], [0.086, 0.824, 7.725], [4.993, 6.322, 7.367], [9.786, 8.22, 6.16], [7.77, 4.099, 6.781], [8.197, 8.815, 9.939], [9.235, 4.966, 9.0], [4.981, 0.822, 9.474], [6.305, 4.276, 6.123], [5.329, 0.082, 6.404], [9.278, 3.579, 11.715], [7.97, 1.132, 6.676], [10.423, 5.112, 7.909], [2.101, 9.237, 11.887], [5.02, 5.157, 18.871], [9.983, 3.593, 20.975], [5.768, 7.046, 24.671], [9.457, 8.74, 19.186], [4.891, 3.56, 21.015], [7.902, 6.89, 17.515], [4.577, 0.056, 21.115], [4.619, 8.512, 18.752], [8.53, 1.794, 22.908], [1.81, 8.791, 24.297], [4.396, 0.043, 23.198], [2.414, 1.282, 12.266], [9.644, 3.544, 23.198], [5.842, 5.488, 20.633], [5.808, 5.289, 22.715], [2.3, 5.137, 18.994], [8.297, 10.446, 17.365], [6.939, 7.359, 20.341], [8.21, 7.04, 24.723], [2.958, 0.042, 24.722], [3.281, 5.293, 22.91], [4.901, 2.034, 18.904], [0.517, 7.044, 24.669], [9.901, 6.9, 21.049], [5.768, 3.542, 24.673], [0.56, 8.79, 22.712], [2.958, 3.542, 24.725], [1.81, 5.292, 24.297], [8.209, 0.042, 24.721], [7.062, 8.791, 24.298], [1.823, 6.194, 13.074], [1.81, 1.79, 24.297], [1.891, 7.138, 20.503], [0.558, 5.293, 22.711], [2.26, 1.876, 19.092], [0.729, 8.79, 20.5], [4.55, 6.99, 21.099], [3.281, 1.793, 22.909], [8.532, 8.791, 22.908], [8.53, 5.293, 22.907], [8.626, 6.88, 19.465], [0.055, 3.234, 16.127], [2.072, 3.535, 20.922], [10.124, 5.31, 18.775], [8.209, 3.544, 24.725], [5.808, 1.784, 22.715], [8.067, 6.336, 13.84], [0.558, 1.783, 22.713], [3.473, 3.503, 19.32], [9.815, 0.132, 21.019], [7.061, 1.79, 24.299], [5.452, 8.792, 20.501], [9.921, 4.915, 16.662], [0.993, 5.298, 20.562], [0.948, 1.681, 20.634], [8.839, 3.519, 19.289], [4.395, 3.543, 23.201], [5.813, 1.571, 20.537], [2.958, 7.042, 24.723], [5.809, 8.79, 22.715], [7.657, 2.067, 19.848], [9.646, 0.043, 23.196], [7.061, 5.292, 24.299], [3.281, 8.792, 22.908], [0.518, 3.544, 24.667], [4.396, 7.044, 23.198], [5.768, 0.043, 24.671], [0.517, 0.042, 24.669], [1.813, 10.392, 20.713], [8.626, 0.205, 19.256], [6.794, 5.417, 14.927], [9.646, 7.043, 23.196], [2.978, 3.358, 17.172], [6.367, 5.396, 16.97], [1.928, 0.122, 16.614], [6.709, 9.874, 13.65], [3.17, 7.012, 18.44], [6.857, 10.219, 20.056], [1.574, 5.46, 16.183], [3.864, 0.088, 18.284], [3.72, 9.041, 14.775], [1.269, 1.969, 17.253], [0.206, 8.659, 16.065], [8.186, 4.103, 17.382], [9.713, 6.207, 15.094], [4.854, 2.699, 14.005], [1.22, 7.055, 14.854], [8.604, 8.646, 16.445], [4.176, 5.708, 16.542], [10.148, 1.811, 18.885], [7.774, 8.221, 14.578], [1.053, 7.372, 8.791], [2.643, 6.778, 11.198], [2.133, 4.189, 12.943], [3.36, 3.814, 11.396], [7.695, 5.0, 20.004]]}, "structure_after_r2SCAN": {"cell_angstrom": [10.5, 10.5, 30.0], "elements": "O O O O Si O O Si O O O Si O O Si O O Si O O O O O O O O O O Si O Si O Si O O Si O Si O O O O Si O Si O O Si O O Si Si Si O O Si O O O O O Si Si O Si Si O Si Si Si O O O O O O O O O O O Hf Hf O Hf Hf O O O O O O O O O O O O O Hf O Hf O Hf O O O Hf O O O O Hf O O O O O Hf O Hf O Hf Hf Hf Hf Hf Hf Hf Hf O O O Hf Hf O O Hf O O O Hf O Hf O Lu O Ag Lu O O Ag Ag Lu O O O Ag Lu Lu O O O Ag Ag Lu O O", "tags": "101111010100111100110011010010011000100010010101010101110000000101001001112111112221212111222121222222121211122211112212112111112122122222221112111111111111111111111111", "positions_angstrom": [[1.196, 1.874, 9.969], [8.316, 8.392, 5.454], [5.965, 3.399, 11.092], [0.022, 0.285, 11.741], [0.982, 1.574, 11.553], [1.717, 8.576, 18.296], [6.318, 6.711, 5.275], [4.554, 3.64, 10.282], [1.421, 1.264, 5.529], [6.361, 0.926, 10.313], [6.534, 1.057, 5.954], [5.37, 5.598, 5.967], [3.86, 0.07, 10.394], [4.502, 4.997, 9.416], [8.8, 7.57, 10.829], [0.316, 2.921, 12.182], [9.181, 1.003, 5.595], [1.27, 0.757, 8.826], [7.816, 7.146, 11.971], [8.314, 2.273, 11.594], [0.269, 9.429, 5.73], [5.67, 9.144, 5.762], [2.831, 7.963, 16.125], [3.23, 7.354, 9.18], [2.613, 5.385, 7.57], [8.994, 4.744, 12.613], [7.86, 4.992, 8.131], [8.038, 2.604, 7.312], [3.199, 4.584, 16.118], [3.978, 0.631, 5.73], [2.709, 4.539, 6.186], [9.253, 6.385, 9.809], [3.322, 10.375, 11.923], [3.137, 3.019, 6.483], [5.168, 0.045, 8.027], [8.206, 8.943, 8.354], [1.036, 9.802, 9.568], [0.126, 0.5, 6.112], [1.202, 4.577, 5.593], [2.591, 0.856, 7.899], [3.4, 4.019, 14.589], [9.595, 8.329, 7.775], [6.825, 8.054, 6.036], [4.424, 9.98, 12.956], [2.78, 1.459, 6.398], [4.464, 2.363, 9.248], [8.992, 4.563, 5.792], [1.726, 9.031, 16.751], [10.44, 6.802, 5.801], [6.306, 1.45, 12.977], [10.389, 5.257, 6.274], [0.693, 9.429, 11.135], [3.793, 6.082, 8.41], [10.254, 8.158, 11.375], [9.547, 3.841, 10.072], [6.712, 1.989, 11.533], [3.939, 5.173, 5.298], [8.042, 10.459, 7.788], [7.034, 8.044, 7.665], [0.086, 0.824, 7.725], [4.993, 6.322, 7.367], [9.786, 8.22, 6.16], [7.77, 4.099, 6.781], [8.21, 8.812, 9.937], [9.235, 4.966, 9.0], [4.969, 0.827, 9.462], [6.305, 4.276, 6.123], [5.329, 0.082, 6.404], [9.298, 3.532, 11.667], [7.97, 1.132, 6.676], [10.423, 5.112, 7.909], [2.123, 9.215, 11.871], [5.332, 4.809, 18.735], [10.236, 3.371, 20.821], [6.026, 6.812, 24.526], [9.639, 8.526, 19.005], [5.116, 3.32, 20.887], [8.151, 6.634, 17.39], [4.811, -0.178, 20.972], [4.852, 8.297, 18.607], [8.789, 1.561, 22.764], [2.069, 8.558, 24.152], [4.655, -0.191, 23.053], [2.399, 1.252, 12.287], [9.902, 3.311, 23.053], [6.088, 5.249, 20.498], [6.067, 5.056, 22.57], [2.585, 4.959, 18.894], [8.46, 10.305, 17.24], [7.16, 7.129, 20.189], [8.468, 6.807, 24.578], [3.216, -0.191, 24.577], [3.54, 5.059, 22.764], [5.135, 1.809, 18.755], [0.775, 6.811, 24.524], [10.142, 6.687, 20.908], [6.026, 3.308, 24.528], [0.818, 8.557, 22.567], [3.216, 3.308, 24.58], [2.068, 5.058, 24.152], [8.467, -0.192, 24.576], [7.321, 8.558, 24.153], [1.841, 6.09, 12.963], [2.069, 1.556, 24.152], [2.087, 6.973, 20.3], [0.817, 5.059, 22.566], [2.477, 1.68, 18.916], [0.932, 8.623, 20.351], [4.781, 6.746, 20.937], [3.539, 1.56, 22.764], [8.791, 8.558, 22.763], [8.788, 5.06, 22.762], [8.855, 6.655, 19.351], [0.282, 3.155, 15.906], [2.316, 3.316, 20.778], [10.362, 5.08, 18.63], [8.467, 3.31, 24.58], [6.067, 1.551, 22.57], [8.138, 6.277, 13.803], [0.816, 1.55, 22.568], [3.721, 3.29, 19.188], [10.053, -0.097, 20.856], [7.319, 1.557, 24.154], [5.681, 8.562, 20.366], [10.067, 4.779, 16.537], [1.241, 5.085, 20.422], [1.191, 1.485, 20.478], [9.066, 3.295, 19.154], [4.654, 3.31, 23.056], [6.036, 1.341, 20.396], [3.216, 6.808, 24.578], [6.067, 8.556, 22.57], [7.888, 1.853, 19.746], [9.905, -0.19, 23.051], [7.319, 5.058, 24.154], [3.539, 8.559, 22.763], [0.776, 3.311, 24.522], [4.654, 6.811, 23.053], [6.026, -0.19, 24.526], [0.775, -0.191, 24.524], [2.047, 10.196, 20.581], [8.833, 0.011, 19.128], [6.877, 5.291, 14.829], [9.905, 6.809, 23.051], [3.173, 3.236, 17.02], [6.565, 5.19, 16.906], [2.126, 0.031, 16.396], [6.837, 9.881, 13.693], [3.301, 6.907, 18.308], [7.074, 9.991, 19.898], [1.729, 5.404, 16.146], [4.135, -0.122, 18.087], [3.986, 8.976, 14.685], [1.452, 1.856, 17.094], [0.38, 8.592, 15.923], [8.381, 3.885, 17.253], [9.829, 6.122, 15.003], [5.013, 2.734, 14.018], [1.344, 6.964, 14.768], [8.8, 8.481, 16.406], [4.329, 5.647, 16.534], [10.361, 1.618, 18.711], [7.864, 8.156, 14.56], [1.031, 7.314, 8.846], [2.652, 6.754, 11.148], [2.178, 4.082, 12.924], [3.349, 3.718, 11.329], [7.954, 4.78, 19.906]]}, "run_times": ["melt and quench of 2 cells with the learned potential PET-MAD, 64 runs (168 atoms): 2,308 to 5,326 s each on 4 vCPUs (AMD EPYC, Intel Xeon).", "r²SCAN relaxation, 125 runs (168 atoms): 147 to 1,434 s each on 16 vCPUs (AMD EPYC, Intel Xeon).", "HSE06 single point, 4 runs (168 atoms): 546 to 1,213 s each on 16 vCPUs (AMD EPYC, Intel Xeon)."]}